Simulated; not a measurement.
{"material": "amorphous Zn₄₆Si₃₀Ga₂₄ oxide", "nominal_atomic_percent": {"Ga": 9.92, "O": 58.68, "Si": 12.4, "Zn": 19.01}, "how_its_cells_were_made": "The learned potential PET-MAD-S 1.6 cooled 6 melts of about 100 atoms (starting temperature 3300 to 4100 K) at 72 to 90 K/ps, with its pressure corrected to DFT's, to 45% of their starting temperature, and then to 300 K in a few ps. VASP, in r²SCAN+rVV10 without spin, then relaxed each glass's atoms and volume at 0 K. Springs kept the hot anions from pairing. So fast a quench leaves more disorder than a real glass has, and the composition may really crystallise or unmix.", "cell": "Number 3 of 6. One cell's values scatter about the glass's.", "atoms_in_the_cell": {"Ga": 10, "O": 58, "Si": 12, "Zn": 19}, "structure": {"method": "A learned potential's quench, last relaxed in r²SCAN+rVV10 by our DFT code.", "cubic_cell_side_angstrom": 10.621, "positions_angstrom": {"Ga": [[7.54, 0.67, 9.82], [9.27, 3.43, 9.55], [3.6, 1.89, 8.51], [5.97, 4.88, 2.39], [1.55, 4.09, 4.23], [2.14, 4.22, 6.87], [0.88, 2.66, 1.17], [4.9, 3.82, 5.03], [7.52, 6.06, 10.09], [5.06, 8.03, 8.55]], "O": [[5.22, 5.35, 4.06], [10.35, 7.21, 4.52], [8.93, 4.31, 6.37], [8.68, 9.2, 5.44], [0.67, 3.22, 5.8], [8.93, 9.57, 1.77], [10.08, 3.65, 0.57], [5.05, 3.45, 1.63], [0.83, 1.18, 0.12], [5.84, 4.28, 6.54], [7.17, 7.6, 1.89], [9.97, 2.57, 8.03], [3.11, 7.95, 3.42], [7.08, 0.62, 0.97], [3.23, 8.02, 8.79], [6.08, 5.15, 9.16], [3.69, 1.28, 1.35], [5.4, 2.17, 4.37], [9.65, 7.45, 7.1], [5.51, 6.77, 7.26], [9.81, 7.09, 1.95], [7.14, 0.31, 3.43], [2.4, 8.81, 0.68], [8.56, 7.67, 10.38], [7.73, 2.5, 9.71], [3.69, 4.92, 7.95], [2.1, 2.91, 8.26], [5.9, 7.77, 10.18], [9.19, 1.56, 2.42], [0.54, 10.36, 4.46], [1.1, 2.75, 3.02], [4.97, 9.0, 1.88], [4.52, 2.74, 9.87], [5.49, 8.46, 4.46], [6.94, 0.36, 6.41], [1.67, 8.58, 6.22], [8.84, 5.18, 9.21], [9.74, 4.85, 3.45], [1.03, 5.37, 8.01], [7.32, 3.76, 3.37], [1.93, 5.5, 5.46], [2.3, 6.35, 0.0], [9.08, 1.82, 5.5], [5.95, 0.31, 9.04], [0.19, 10.59, 7.19], [1.4, 5.84, 2.92], [0.77, 8.14, 9.22], [4.7, 1.49, 7.1], [3.13, 3.3, 5.22], [8.74, 10.35, 8.85], [4.88, 6.36, 1.59], [4.06, 10.53, 3.76], [2.46, 3.59, 0.61], [7.26, 4.94, 0.95], [4.99, 9.41, 7.3], [2.75, 0.35, 9.06], [7.85, 6.71, 5.18], [2.51, 0.34, 6.21]], "Si": [[9.82, 2.96, 6.44], [8.65, 8.03, 1.35], [9.12, 7.67, 5.56], [8.15, 0.35, 2.14], [5.27, 5.19, 7.74], [5.67, 7.72, 1.19], [3.86, 2.77, 0.76], [4.34, 9.0, 3.43], [5.72, 0.27, 7.47], [2.14, 7.86, 10.05], [10.46, 6.25, 3.16], [1.13, 10.17, 5.91]], "Zn": [[8.89, 0.07, 6.85], [1.15, 7.22, 7.49], [3.74, 1.3, 5.17], [8.18, 4.86, 4.7], [2.0, 7.27, 4.78], [5.87, 6.76, 5.26], [2.27, 4.74, 9.53], [8.78, 3.71, 2.03], [0.84, 1.21, 8.71], [6.89, 9.66, 4.89], [9.73, 5.56, 7.6], [10.54, 1.37, 3.84], [2.43, 0.06, 0.41], [2.86, 6.73, 1.86], [6.27, 3.54, 10.32], [3.02, 9.69, 7.63], [9.61, 8.71, 9.01], [5.22, 1.07, 2.63], [7.34, 2.02, 4.56]]}}, "density": {"method": "The volume that VASP's r²SCAN+rVV10 gave after the learned potential's quench.", "known_error": "It was 4% from the measured density (root mean square) in 45 oxide glasses and dense films.", "g_per_cm3": 4.44}, "thermal_conductivity": {"method": "Calculated by the harmonic theory of Allen and Feldman, in r²SCAN+rVV10 without spin, by our plane-wave PAW DFT code. That relaxed the cell's atoms again at its volume, to 0.003 eV/Å, and found its force constants by perturbation theory, at 500 eV and Γ. They were interpolated to 4×4×4 wavevectors, with the long-ranged forces of the Born charges. A mode's diffusivity sums its couplings to the others by the heat flux, and we gave that sum's delta function a Gaussian's standard deviation of 1.2 meV, which is four spacings of the lower half of the modes. The modes have Bose–Einstein statistics, and the structure is frozen at every temperature. Anharmonicity, the long free paths of sound waves, any electrons' heat and a film's interfaces are left out.", "known_error": "It usually reads low, and it failed its check on films. For about 55 bulk oxide glasses at room temperature, it gave a median 0.8 of the measured value, and 0.65 to 1.1 for eight in ten. About a quarter of those were measured as diffusivities, which we multiplied by our own heat capacities. For 19 oxide and nitride films the median was 0.8 too, but that range was 0.5 to 1.6, and it predicted the changes between one laboratory's films no better than assuming none. In–Zn and In–Ga–Zn oxides read 0.45 to 0.75, and no oxide of Hf or Zr could be checked. Other temperatures are nearly unchecked, and the cold values can be much lower still, as Si₃N₄'s was at 100 K.", "at_300_k_w_per_m_k": 0.741, "along_x_y_and_z_at_300_k_w_per_m_k": [0.716, 0.737, 0.771], "by_temperature_w_per_m_k": {"100 K": 0.44, "150 K": 0.567, "200 K": 0.647, "250 K": 0.702, "300 K": 0.741, "400 K": 0.792, "500 K": 0.821, "600 K": 0.84}}, "dielectric_response": {"method": "Perturbation theory in r²SCAN+rVV10 by our DFT code, on a shifted 2×2×2 mesh, with the ions' part from the harmonic modes at Γ. One soft mode can dominate that part in a cell.", "known_error": "These weren't themselves checked against measurements. In 356 oxide cells both constants were a median 2% above those of a method in VASP, whose static constant erred by about 25% against measured oxides. That one was 1.6 to 1.8 times too high for five of nine films with much La or Zr, and only 0.4 to 0.6 of the four highest measured constants, those of Nb₂O₅, SrTa₂O₆, LaLuO₃ and a bismuth borate.", "electronic_dielectric_constant": 3.18, "static_dielectric_constant": 9.6, "mean_born_charges_e": {"Ga": 2.89, "O": -1.85, "Si": 3.15, "Zn": 2.15}}, "run_times": ["r²SCAN+rVV10 relaxation, perturbation theory with a field and Allen–Feldman sums in our DFT code (99 atoms): 387 s on 16 vCPUs (AMD EPYC)."]}